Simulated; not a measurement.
{"formula": "Be2Br3Cl", "space_group": "Cm", "property": "orbital make-up of the electronic states", "method": {"name": "r²SCAN+rVV10, with Löwdin's projections of the states", "program": "our DFT code", "known_error": "In our tests on 61 crystals, our DFT code and VASP agreed within 0.05 eV on a centre and 1 point on a share nine times in ten, but another choice of orbitals often changes a share by 10 to 60% of itself, and typically moves a centre by 0.1 eV, or by 0.3 for an early metal's d and 0.7 for a metal's p."}, "notes": ["Our DFT code projects the states on free atoms' orbitals, made orthogonal by Löwdin's method, and our own script averages over energy, so counts and shares are approximate.", "A shell's centre is the mean energy of the middle 80% of its filled states, over all its element's atoms, and its marks are the means around their 10% and 90% points. Its count includes its share of the bonds, so a formally empty shell has one too.", "Energies are from the valence-band top, and states are counted down to −17 eV. A shell may have gaps between its marks, so its centre is a mean and needn't be a level. Weight in a distant band can pull a mark far out, and the centre too.", "The shares of the highest filled and the lowest empty state are means over any states that are degenerate with them. Those within 0.3 eV can differ, since a flatter band nearby can outweigh that state.", "These states are calculated without spin–orbit coupling, which would split Br 4p.", "The remaining notes are on the crystal's structure and ground state.", "The gap of a halide in r²SCAN+rVV10 is typically 25 to 35% too narrow, by our tests."], "caution": "Some of these results are doubtful; see the notes after them.", "values": {"filled_shells": {"Br 4p": {"electrons_per_atom": 5.2, "centre_eV": -1.58, "lower_mark_eV": -3.8, "upper_mark_eV": -0.3}, "Cl 3p": {"electrons_per_atom": 5.3, "centre_eV": -2.6, "lower_mark_eV": -4.2, "upper_mark_eV": -0.9}}, "shares_within_0.3_eV_of_the_valence_band_top_percent": {"Br 4p": 93, "Cl 3p": 6, "the rest": 1}, "shares_within_0.3_eV_of_the_conduction_band_bottom_percent": {"Br 4p": 9, "Cl 3p": 3, "the rest": 89}, "shares_of_the_highest_filled_state_percent": {"Br 4p": 91, "Cl 3p": 8, "the rest": 1}, "shares_of_the_lowest_empty_state_percent": {"Br 4p": 9, "Cl 3p": 2, "the rest": 88}}, "structure": {"cell": {"a": 11.634, "b": 5.437, "c": 5.425, "beta": 117.94}, "sites": [["Be", "4b", 0, 0.2458, 0], ["Br", "2a", 0.1181, 0, 0.8902], ["Br", "2a", 0.3806, 0, 0.6641], ["Br", "2a", 0.6165, 0, 0.3391], ["Cl", "2a", 0.8956, 0, 0.0946]], "relaxed_in": "r²SCAN+rVV10", "starting_structure": "a calculated one from the Open Quantum Materials Database"}, "ground_state": {"method": "r²SCAN+rVV10", "program": "our DFT code", "energy_above_hull_meV_per_atom": 7, "magnetic_order": "none"}, "notes_on_the_results": {"notes": ["The rest of the states lies in shells that aren't named, such as most elements' outer s, or in no orbital, as between the atoms. At the conduction-band bottom it is so large that the named shells are a poor description."]}, "run_times": {"this_property": ["Our DFT code, r²SCAN+rVV10 single point with density of states (6 atoms, 5×5×5 k-mesh, 12×12×12 k-mesh for the density of states): 29 s on 16 vCPUs (Intel Xeon)."]}}